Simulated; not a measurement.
{"formula": "CaMgSi", "space_group": "P-62m", "property": "Bader charges", "method": {"name": "r²SCAN, with Bader's analysis of the density", "program": "our DFT code", "known_error": "In our tests on over 100 crystals, our DFT code's and VASP's mean charges of an element differed by 0.01 e in the median, and by about 0.3 e at most, in perchlorates, where our DFT code's match a calculation with all the electrons."}, "notes": ["Sites are numbered by element in the order of the structure's list, and are given only where an element's atoms differ by 0.05 e or more.", "A Bader charge is not an oxidation state: in a salt it's usually smaller, and in an alloy it also counts how the atoms share the space.", "Our own script averages the atoms' charges, and gives any maximum of the density on a bond between two like atoms of a non-metal or metalloid to those atoms."], "caution": "The crystal's structure or ground state is in some doubt; see the notes after the results.", "values": {"mean_charges_e": {"Ca": 1.34, "Mg": 1.45, "Si": -2.79}, "charges_of_unlike_sites_e": {"Si1": -2.99, "Si2": -2.69}, "mean_basin_volumes_Å3": {"Ca": 14.7, "Mg": 8.0, "Si": 45.3}}, "structure": {"cell": {"a": 7.273, "c": 4.456}, "sites": [["Ca", "3f", 0.4235, 0, 0], ["Mg", "3g", 0.7486, 0, 0.5], ["Si", "1a", 0, 0, 0], ["Si", "2d", "1/3", "2/3", 0.5]], "relaxed_in": "r²SCAN", "starting_structure": "a calculated one from the Open Quantum Materials Database"}, "ground_state": {"method": "r²SCAN", "program": "our DFT code", "energy_above_hull_meV_per_atom": 13, "magnetic_order": "none"}, "notes_on_the_results": {"notes": ["The remaining notes are on the crystal's structure and ground state.", "The crystal lies 13 meV per atom above another structure of this formula, a measured one (COD 4000954) in space group Pnma.", "In r²SCAN, a gap as narrow as this crystal's is often half the real one, or less."]}, "run_times": {"this_property": ["Our DFT code, r²SCAN single point with Bader charges (9 atoms, 225 k-points): 13 s on 4 vCPUs (AMD EPYC)."]}}